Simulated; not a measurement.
{"formula": "DyZn5", "space_group": "P6/mmm", "property": "optical response and colour of a metal", "method": {"name": "r²SCAN", "program": "our DFT code", "known_error": "In our tests on 21 metals, its reflectance near 633 nm missed the measured one by 4 percentage points in the median, but by 19 to 28 in copper, TiN and AuAl₂, and in an earlier test by 38 in VN."}, "notes": ["The spectrum is that of independent particles, without local fields or spin–orbit coupling. The free electrons' damping isn't calculated, but taken as 0.1 eV. The transitions between bands are smeared by 0.1 eV, and their lifetimes, which would smooth peaks and dips, are left out.", "A reflectance is a flat surface's at normal incidence, and the colour is that of its mirror reflection in daylight. They and ε are means over polarisations. The film is free-standing and has that mean ε, and the sunlight is AM1.5G. The sphere is far smaller than the wavelength, and a value for a range is a mean over photon energy. The dip is the lowest clear local minimum from 390 to 750 nm, and its place is only rough.", "The 4f electrons of Dy are held in the core, so every transition from or to them is missing.", "The lowest plasmon is taken as the first energy at which ε₁ rises through zero with an ε₂ under 2, or under 5 if that zero is sharp. The strongest peak of energy loss can lie far higher. Over 8 eV ε₁ often grazes zero, so the plasmon can be many eV wide, and another zero could have counted. Its energy hasn't been tested against measurement.", "The remaining notes are on the crystal's structure and ground state.", "Dy is calculated as trivalent, with its 4f electrons held in the core, so their moment and levels are left out. Its PAW file is pslibrary's, regenerated with an added f projector that was set by agreement with VASP."], "caution": "The crystal's structure or ground state is in some doubt; see the notes after the results.", "values": {"unscreened_plasma_energy_of_free_electrons_eV": 5.33, "least_unscreened_plasma_energy_over_polarisations_eV": 5.07, "polarisation_of_plasmon_and_onset": "along c", "lowest_plasmon_eV": 11.87, "interband_onset_eV": null, "reflectance_percent": {"450 nm": 52, "550 nm": 55, "633 nm": 54, "650 nm": 54}, "permittivity_at_633_nm": {"ε1": 3.9, "ε2": 23}, "dip_in_reflectance": {"wavelength_nm": 450, "reflectance_percent": 52}, "interband_ε2": {"0.5 eV": 35, "0.75 eV": 18, "1 eV": 19, "1.25 eV": 20, "1.5 eV": 25, "2 eV": 23, "3 eV": 24, "5 eV": 8.0}, "colour_CIELAB": {"L*": 79, "a*": -1, "b*": 1, "C*": 1}, "sunlight_absorbed_by_an_opaque_piece_percent": 41, "daylight_through_a_10_nm_film_percent": 19, "width_of_hyperbolic_range_eV": 0.0, "absorption_of_a_small_sphere_in_water_um2_per_um3": {"400 to 700 nm": 11, "700 to 1350 nm": 5.8}, "mean_interband_ε2_from_800_to_2500_nm": 21}, "structure": {"cell": {"a": 5.257, "c": 4.123}, "sites": [["Dy", "1a", 0, 0, 0], ["Zn", "2c", "1/3", "2/3", 0], ["Zn", "3g", 0.5, 0, 0.5]], "relaxed_in": "r²SCAN", "starting_structure": "a calculated one from the Materials Project"}, "ground_state": {"method": "r²SCAN", "program": "our DFT code", "energy_above_hull_meV_per_atom": 0, "magnetic_order_without_4f_moments": "none"}, "notes_on_the_results": {"notes": ["The free electrons' plasma energy is 5.33 eV (5.1 across c and 5.8 along c). The plasmon is given for light polarised along c, where the crystal conducts best. That polarisation's ε₁ first rises through zero at 1.12 eV, but with an ε₂ of 19 that is too damped to count as a plasmon. The lowest zero that is sharp, or has little loss, is the plasmon at 11.87 eV.", "Up to 8 eV, the mean ε₂ of the transitions between bands has a local peak of 26 at 1.5 eV. For light polarised along c, the ε₂ of the transitions between bands is already over 1 at 0.3 eV, the lowest energy that is looked at, so no onset is given. A clear window, in which it stays under 1 just above the plasmon, is looked for only where the plasmon lies under 5 eV.", "At 633 nm, by axis, ε is 6.8 + 26i across c and −1.9 + 16i along c.", "The absorption of a small sphere of it in water has no strong, clear peak between 0.5 and 5 eV, but rises to 57 μm² per μm³ by 5 eV. The sphere's plasmon needs ε₁ near −3.5 and a small ε₂.", "From 1.46 eV to 2.04 eV, ε₁ is negative for one polarisation and positive for another, and that is the widest of several such stretches. But to count as hyperbolic it has to be larger in size than ε₂ in both, and no such range is 0.05 eV wide. Within that stretch it comes nearest at 1.68 eV, where ε is 7.7 + 21i across c and −10 + 23i along c.", "The remaining notes are on the crystal's structure and ground state.", "Learned potentials relaxed some other structures of this formula and put them higher, and DFT didn't calculate them, so one may still be lower."]}, "run_times": {"this_property": ["Our DFT code, r²SCAN single point with independent-particle optics (6 atoms, 704 k-points, 36 empty bands): 5.7 min on 4 vCPUs (AMD EPYC 9R45)."]}}